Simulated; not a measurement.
{"formula": "CrO2", "space_group": "P4_2/mnm", "property": "relaxed structure and ground state", "method": {"name": "r²SCAN", "program": "VASP 6.6.1", "in_general": "The crystal is relaxed with density functional theory in VASP, a plane-wave PAW code, using r²SCAN, a meta-GGA functional, with spin. DFT starts from a learned potential's guess (PET-MAD or PET-OMat) where that lies near the starting structure, and from the starting structure too where the guess goes far. A few collinear magnetic orders are tried wherever a moment survives, and the relaxation keeps the starting symmetry unless such an order lowers it. All this is at 0 K, for perfectly ordered crystals, without zero-point energy, spin–orbit coupling, a Hubbard U or long-range dispersion forces. VASP gives the energies, forces and stresses, and our own optimiser moves the atoms and the cell, with the stress corrected for the finite cutoff.", "caveats": ["The ground state's runs didn't search the filling of the open d or f shell, so a state of lower energy, perhaps with a gap, may have been missed."]}, "values": {"volume_Å3_per_atom": 9.42, "density_g_per_cm3": 4.94, "formation_energy_eV_per_atom": -2.2, "cohesive_energy_eV_per_atom": 5.23, "band_gap_eV": 0.0, "magnetic_order": "ferromagnetic", "net_spin_moment_μB_per_formula_unit": 2.0, "largest_atomic_spin_moment_μB": 1.84}, "structure": {"cell": {"a": 4.405, "c": 2.913}, "sites": [["Cr", "2a", 0, 0, 0], ["O", "4f", 0.3028, 0.3028, 0]], "relaxed_in": "r²SCAN", "starting_structure": "a measured one from the Crystallography Open Database", "before_relaxation": {"space_group": "P4_2/mnm", "cell": {"a": 4.421, "c": 2.917}, "sites": [["Cr", "2a", 0, 0, 0], ["O", "4f", 0.301, 0.301, 0]]}}, "measured": ["Measured at an unlisted temperature: a = 4.421 Å and c = 2.917 Å (Baur and Khan, Acta Crystallographica B, 1971; COD 9007540). The relaxed volume is 0.9% smaller. In the measured cell, the relaxed fractional coordinates put every atom within 0.02 Å of its measured place."], "notes_on_the_results": {"notes": ["Relaxed CrO₂: space group P4_2/mnm, 6 atoms in the primitive cell, 9.42 Å³ per atom, 4.94 g/cm³", "Neighbours: Cr has 6 O (2 at 1.89 and 4 at 1.91 Å) [CrO₆ octahedron, angles 80 to 100°]. O has 3 Cr (1 at 1.89 and 2 at 1.91 Å). The shortest Cr–Cr distance is 2.91 Å.", "Formation energy: −2.200 eV per atom, from antiferromagnetic bcc Cr (space group Im-3m) and O₂ molecules.", "Magnetism: ferromagnetic, with a net moment of 2.00 μB per formula unit (μ₀M = 0.825 T). The moments within atomic spheres, whose radii are about 0.4 of each atom's shortest bond and so grow with it, are Cr 1.84, O −0.11 μB.", "This is the lowest state found from 16 collinear starts. On the structure relaxed from parallel spins, rougher runs with fewer k-points give the states these energies in meV per Cr, by the share of Cr–Cr pairs that are opposed: parallel, 0; half at 2.91 Å, 1/4 at 3.44 Å and none at 4.40 Å, +74; half at 2.91 Å, 1/4 at 3.44 Å and 1/4 at 4.40 Å, +76; none at 2.91 Å, half at 3.44 Å and half at 4.40 Å, +86; all at 2.91 Å, half at 3.44 Å and half at 4.40 Å, +169. With each relaxed and with the full k-points, the best other state of short period (none at 2.91 Å, half at 3.44 Å and all at 4.40 Å) lies 149 meV per Cr higher. An order that turns over less often, as with two layers up and two down, or unevenly, as with one spin in four, lies closer to parallel spins, at +65 meV per Cr with the full k-points, but isn't counted as the best other state. The list leaves out further states, from +158 up.", "Band gap (r²SCAN): none, so it is a metal. Its electrons could fill whole bands, but these overlap the next by at least 0.97 eV. The density of states at the Fermi level, averaged over about 0.1 eV, is 0.14 per eV per atom. Its spin polarisation is 100%, in favour of the majority spin. It is a half-metal: the minority spin has a gap of 2.50 eV, with the Fermi level 0.98 eV above the gap's lower edge."]}, "run_times": {"this_calculation": ["VASP, r²SCAN single point, 22 runs: from 45 s (6 atoms, 72 k-points, spin-polarised, light settings) to 13 min (24 atoms, 72 k-points, spin-polarised, light settings) on 4 vCPUs (AMD EPYC), summing to 83 min.", "VASP, r²SCAN single point, 5 runs (spin-polarised): from 4.1 min (12 atoms, 400 k-points) to 14 min (24 atoms, 196 k-points) on 16 vCPUs, summing to 48 min.", "The learned potential PET-OMat, finite-difference Hessian to precondition DFT's relaxation, 7 runs: from 8 s to 16 s (both of those: 6 atoms) on 4 vCPUs (AMD EPYC), summing to 81 s.", "VASP, r²SCAN relaxation (6 atoms, 320 k-points, spin-polarised, 3 steps): 4.5 min on 4 vCPUs (AMD EPYC).", "VASP, r²SCAN relaxation, 5 runs (spin-polarised): from 2.4 min (6 atoms, 784 k-points, 2 steps) to 21 min (12 atoms, 192 k-points, 5 steps) on 16 vCPUs, summing to 60 min.", "VASP, r²SCAN relaxation (12 atoms, 420 k-points, spin-polarised, 2 steps): 8.3 min on 32 vCPUs (AMD EPYC).", "VASP, r²SCAN single point with band energies (6 atoms, 784 k-points, bands at 213 k-points, spin-polarised): 96 s on 16 vCPUs (Intel Xeon).", "Together these used 40 vCPU-hours."]}}